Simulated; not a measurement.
{"formula": "In3GaN4", "space_group": "Cm", "property": "vacancy", "of": {"defect": "Ga vacancy", "charge": 0}, "method": {"name": "r²SCAN supercell, relaxed in a fixed cell", "program": "dft", "known_error": "In 25 pure metals the vacancy's energy was 0.3 eV from the measured one on average and up to 1.1 eV off, and five vacancies other than O's in compounds with a gap were 0.2 to 1.1 eV too low; no alloy or metallic compound was checked, and of magnetic compounds only two oxides, whose O vacancies were 0.3 and 0.9 eV too high."}, "notes": ["It is in a supercell of 72 atoms that repeats every 10.3 Å.", "In the compound the chemical potential of Ga is at most its element's, and wherever it is lower, the vacancy costs less by as much.", "This functional tends to spread electrons that may really be localised, with a distortion and a deep level, and no starting structure was made to localise a single one.", "Only the neutral defect was calculated, though in a crystal with a gap a charged one may cost less."], "caution": "The crystal's structure or ground state is in some doubt; see the notes after the results.", "values": {"formation_energy_with_its_atom_put_in_its_element_eV": 5.61, "the_same_with_no_atom_moved_eV": 8.31, "element_as": "α-Ga (space group Cmce)", "change_of_net_moment_muB": null}, "structure": {"cell": {"a": 12.681, "b": 3.449, "c": 5.992, "beta": 117.93}, "sites": [["In", "2a", 0, 0, 0], ["In", "2a", 0.2441, 0, 0.9068], ["In", "2a", 0.4888, 0, 0.4893], ["Ga", "2a", 0.7457, 0, 0.4176], ["N", "2a", 0.1947, 0, 0.2137], ["N", "2a", 0.4337, 0, 0.0975], ["N", "2a", 0.6827, 0, 0.6624], ["N", "2a", 0.9213, 0, 0.5933]], "relaxed_in": "r²SCAN", "starting_structure": "an ordered model of a disordered alloy, made by putting other elements into a structure from the Materials Project or the Crystallography Open Database and relaxing it with the learned potential PET-OMat"}, "ground_state": {"method": "r²SCAN", "program": "dft", "energy_above_hull_meV_per_atom": 47, "magnetic_order": "none"}, "notes_on_the_results": {"notes": ["Relaxing moves the nearest atoms: 4 N by between 1.17 Å inwards and 0.39 Å outwards. That counts only the distance from the site, and the whole move is up to 2.14 Å. The distances that shorten by 0.4 Å or more, to under 3.6 Å, are 1 N–N from 3.21 to 1.15 Å, 1 In–N from 5.13 to 3.23 Å, 1 In–N from 4.04 to 3.25 Å, 1 Ga–N from 3.97 to 3.03 Å, 1 In–N from 3.94 to 3.42 Å, 1 N–N from 3.24 to 2.58 Å and 2 more, which may include new bonds.", "It has no moment in this cell, where both spins share an odd number of electrons equally, though a lone vacancy would have at least one unpaired. A state with 0.9 μB lies 0.17 eV lower in this cell. It was set aside, since it lies higher once each has its estimated correction for band filling. That estimate is rough for such a vacancy, so its moment is unsure. The crystal's gap in r²SCAN is 0.33 eV, and the vacancy leaves 2.0 electrons in it, about 0.2 eV above the valence band, and 1.0 electrons in the conduction band or near it. Electrons or holes crowd the band of so small a cell, and an estimate of that, 0.97 eV, has been taken off the energy. Even so, the vacancy's energy can lie 0.5 eV from a lone one's.", "A learned potential (PET-OMat) gave DFT its first guess. It also pushed the atoms around this vacancy to look for other minima, and found four low ones, of which DFT took the three lowest. One of those led DFT to the form that counts. Such a search can miss a still lower one. Four further starting structures for DFT had a new bond between two of the vacancy's anions. Those gave no clearly lower form. Also relaxed: the same site from a starting structure with bonded anions, 0.08 eV higher (its largest move is N's 2.23 Å, its shortest new contact is N–N at 1.15 Å and its highest filled level lies about 1.3 eV above the valence band); the same site from another pushed guess, 0.11 eV higher (its largest move is N's 2.08 Å, its shortest new contact is N–N at 1.15 Å and its highest filled level lies about 1.3 eV above the valence band); the same site from another pushed guess, 0.50 eV higher, but 0.44 eV lower without our estimates for crowded bands (its largest move is N's 1.72 Å, its shortest new contact is N–N at 1.11 Å and its highest filled level lies about 0.3 eV above the valence band); the same site from a starting structure with bonded anions, 0.49 eV higher; the same site from a starting structure with bonded anions, 1.38 eV higher; the same site from the undistorted crystal, 1.41 eV higher.", "The remaining notes are on the crystal's structure and ground state.", "Another structure of this formula, one from the Materials Project in space group P6_3mc, lies 26 meV per atom below the crystal.", "In r²SCAN, a gap as narrow as this crystal's is often half the real one, or less."]}, "run_times": {"this_property": ["The learned potential PET-OMat, relaxations of a supercell with a vacancy (71 atoms, 1 defect position): 55 s on 16 vCPUs (AMD EPYC).", "r²SCAN relaxation in a fixed cell, 16 runs (16 k-points): from 62 s (72 atoms, 5 steps) to 4.5 min (71 atoms, spin-polarised, 12 steps) on 16 vCPUs (AMD EPYC), summing to 39 min.", "r²SCAN single point, 23 runs (71 atoms): from 24 s (16 k-points) to 4.7 min (48 k-points, spin-polarised) on 16 vCPUs (AMD EPYC), summing to 35 min.", "r²SCAN single point, 4 runs: from 9 s (8 atoms, 144 k-points) to 6.5 min (71 atoms, 16 k-points, spin-polarised) on 4 vCPUs, summing to 11 min.", "Together these used 21 vCPU-hours.", "Its runs, timed or not, include those on the perfect crystal, but not any shared ones behind its element's energy."]}}